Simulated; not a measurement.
{"material": "W(110) on NaTaO₃(120) (orthorhombic perovskite structure)", "family": "metal films on oxides and halides", "design": {"metal": "W(110)", "substrate": "NaTaO3(120)"}, "interface": "W(110) on NaTaO₃(120) (orthorhombic perovskite structure)", "metal_structure": "bcc", "model": "A clean film on a clean face, at 0 K. It is strained to a common cell with at least six of its atoms to a layer, and never to a smaller one or a multiple of that, even where the two lattices match, so it usually meets the face at many different sites. The work of adhesion is the work to part them, or twice the metal's surface energy if that is less. The contact angle follows from it by the Young–Dupré equation.", "method": "r²SCAN+rVV10 with PAW at 450 eV, in the DFT code. The learned potential PET-MAD searched for the face's reconstruction and the film's placing, and DFT relaxed the lowest that it found, with the ceramic's lower half held and the film's outer layers rigid. There is no dipole correction. Each material's crystal and surface energy, and an insulator's band edges, were calculated once beforehand, and aren't among this design's timed runs.", "check_against_measurements": {"summary": "The work of adhesion was compared with published wetting, mostly read at second hand (Harding 1970, Ogino 1973, Li 1992, Gladkikh 2015, and others). Nearly all is of liquid drops, whose works were divided by 0.78, the median ratio of the liquids' measured tensions to the calculated surface energies. On 46 pairs, changes were 0.73 J/m² off, against 0.84 for predicting none, but changes of substrate alone were no better than predicting none, and Fe, Co and Ni on silica came out about 1 J/m² too low. So the least change is supported only for a change of metal. A single contact angle, fitted to all pairs, does better, at 0.60. Pairs that reacted in the laboratory were left out, though some are allowed here, such as Ti on MgO. The angle was not scored, and the height and the barrier are unchecked. Three pairs that were found later, on Y₂O₃ and BaTiO₃, were missed by 0.4 to 0.6 J/m², and leave those figures nearly as they are. Only 16 of the listed crystals were compared, so the rest are unchecked, as are films of Sb, Bi and compounds.", "properties": {"work of adhesion": {"bar": "missed, with an error in a change of 0.73 J/m² where at most 0.45 was allowed, and 73% of signs right where 80% were needed", "least_change_taken_as_resolved": "0.8 J/m²"}}, "failed": {"a work of adhesion's change between two substrates": "an error in a change of 0.68 J/m², against a bar of 0.45 and 0.60 for predicting no change"}}, "warnings": ["A barrier below about 1 eV may be no barrier at all, since r²SCAN's Fermi level stops near its own conduction edge, which lies up to 0.8 eV below HSE06's.", "There is no Hubbard U, and no spin unless the metal is a magnet, so electrons that pass to the oxide's cations are poorly described."], "work_of_adhesion_J_per_m2": 1.64, "work_to_part_J_per_m2": 1.64, "work_to_part_before_sides_relax_J_per_m2": 3.71, "work_to_part_by_PET_MAD_J_per_m2": 1.02, "given_back_as_sides_relax_J_per_m2": {"film": 0.19, "ceramic": 1.87}, "contact_angle_degrees": 125, "metal_surface_energy_J_per_m2": 3.91, "ceramic_surface_energy_mean_of_both_faces_J_per_m2": 1.39, "first_layer_above_highest_ceramic_atom_angstrom": 1.37, "first_layer_to_nearest_ceramic_atom": {"W–O": {"least_angstrom": 2.06, "mean_angstrom": 2.46, "film_atoms": 10, "film_atoms_near_the_least": 7, "near_means_within_angstrom": 0.35}, "W–Na": {"least_angstrom": 2.84, "mean_angstrom": 3.51, "film_atoms": 10, "film_atoms_near_the_least": 2, "near_means_within_angstrom": 0.35}, "W–Ta": {"least_angstrom": 2.72, "mean_angstrom": 3.31, "film_atoms": 10, "film_atoms_near_the_least": 4, "near_means_within_angstrom": 0.35}}, "in_the_top_angstrom_of_a_cell_of_the_bare_face": "2 O and 2 Na", "area_angstrom2": 73.1, "film_principal_strains": [0.0614, -0.0249], "angle_as_laid_between_film_shortest_in_plane_bond_and_face_shortest_repeat_degrees": 0.0, "k_mesh": [5, 2, 1], "electron_barrier_with_HSE06_edges_eV": 0.13, "ceramic_HSE06_gap_on_its_mesh_eV": 4.28, "barrier_range_over_the_middle_atoms_eV": 0.72, "barrier_definition": "The bulk's HSE06 conduction edge, lined up on the electrostatic potential at the slab's middle atoms, less the slab's r²SCAN+rVV10 Fermi level. The range is the span of those atoms' line-ups. That span is between single sites of a thin, relaxed slab, and isn't the mean's error. In 173 test designs the innermost atoms alone moved the mean by at most about 0.25 eV.", "bulk_HSE06_and_r2SCAN_edges_seconds_on_16_CPUs": 293, "crystals": ["NaTaO₃ is indexed in Pnma, with a = 5.504 Å, b = 7.742 Å, c = 5.435 Å, as DFT relaxed it. It started from the Crystallography Open Database's entry 2310716, which PET-MAD relaxed first."], "structure_relaxed_by_PET_MAD": {"cell_angstrom": [[0.0, 5.435, 0.0], [-13.458, 0.0, 0.0], [0.0, 0.0, 29.03]], "elements": ["O", "O", "Na", "O", "Ta", "Ta", "O", "Na", "O", "O", "O", "O", "Na", "O", "Ta", "Ta", "O", "Na", "O", "O", "O", "O", "Na", "O", "Ta", "Ta", "O", "Na", "O", "O", "O", "O", "Na", "O", "Ta", "Ta", "O", "Na", "O", "O", "O", "O", "Na", "O", "Ta", "Ta", "O", "Na", "O", "O", "O", "O", "Na", "O", "Ta", "Ta", "O", "Na", "O", "O", "W", "W", "W", "W", "W", "W", "W", "W", "W", "W", "W", "W", "W", "W", "W", "W", "W", "W", "W", "W", "W", "W", "W", "W", "W", "W", "W", "W", "W", "W", "W", "W", "W", "W", "W", "W", "W", "W", "W", "W"], "positions_angstrom": [[-0.742, 2.778, 5.554], [-7.505, 2.394, 5.5], [-2.934, 2.764, 6.199], [-9.87, 4.863, 6.743], [-6.6, 2.755, 6.979], [-13.196, 2.761, 7.012], [-3.122, 0.544, 6.775], [-9.676, 2.643, 6.118], [-5.266, 4.085, 6.868], [-11.685, 1.618, 7.057], [-12.685, 4.512, 7.476], [-5.806, 1.216, 7.7], [-1.227, 0.015, 8.257], [-7.878, 3.179, 8.258], [-4.254, 5.406, 8.034], [-10.954, 5.404, 8.044], [-0.876, 2.278, 8.396], [-7.748, 0.028, 8.475], [-3.192, 3.898, 8.657], [-9.702, 1.158, 8.953], [-10.445, 3.878, 9.247], [-3.39, 1.219, 9.373], [-12.334, 2.703, 10.043], [-5.603, 4.974, 9.793], [-2.276, 2.718, 9.986], [-9.039, 2.717, 9.982], [-12.241, 0.422, 9.888], [-5.39, 2.648, 10.107], [-1.087, 4.294, 10.298], [-7.465, 1.576, 10.545], [-8.158, 4.312, 10.803], [-1.164, 1.534, 11.088], [-10.217, 5.393, 11.305], [-3.447, 3.128, 11.385], [-13.352, 0.019, 11.326], [-6.621, 5.42, 11.311], [-9.935, 2.307, 11.607], [-3.309, 5.471, 11.389], [-12.229, 3.952, 11.984], [-5.266, 1.203, 12.237], [-5.925, 3.906, 12.389], [-12.295, 1.264, 12.491], [-7.898, 2.8, 12.994], [-0.856, 5.048, 13.224], [-11.255, 2.725, 13.204], [-4.483, 2.765, 13.14], [-7.709, 0.487, 13.169], [-0.866, 2.697, 13.216], [-10.034, 4.247, 13.545], [-2.912, 1.726, 13.753], [-3.549, 4.503, 13.61], [-10.238, 1.463, 14.468], [-5.709, 5.353, 14.241], [-12.349, 3.105, 14.682], [-8.902, 0.017, 14.532], [-2.217, 0.076, 14.442], [-5.209, 2.784, 14.88], [-12.209, -0.065, 14.282], [-8.022, 3.769, 15.289], [-0.761, 1.453, 15.519], [-18.476, 6.088, 17.024], [-15.822, 7.159, 16.932], [-18.411, 3.39, 16.815], [-15.881, 4.412, 16.982], [-13.331, 5.552, 16.918], [-10.455, 6.635, 16.818], [-13.115, 8.338, 16.664], [-10.561, 4.002, 16.987], [-21.1, 5.114, 16.914], [-21.263, 7.785, 16.844], [-19.866, 6.98, 19.074], [-17.187, 8.041, 19.128], [-19.861, 4.228, 19.092], [-17.202, 5.322, 19.126], [-14.488, 6.401, 19.087], [-11.826, 7.475, 19.013], [-14.474, 3.664, 19.112], [-11.809, 4.767, 19.062], [-9.108, 5.88, 19.049], [-9.102, 3.15, 19.011], [-18.532, 6.136, 21.295], [-15.84, 7.222, 21.295], [-18.532, 3.418, 21.295], [-15.84, 4.505, 21.295], [-13.149, 5.592, 21.295], [-10.457, 6.679, 21.295], [-13.149, 8.31, 21.295], [-10.457, 3.962, 21.295], [-21.224, 5.049, 21.295], [-21.224, 7.766, 21.295], [-19.878, 6.951, 23.53], [-17.186, 8.038, 23.53], [-19.878, 4.233, 23.53], [-17.186, 5.32, 23.53], [-14.495, 6.407, 23.53], [-11.803, 7.494, 23.53], [-14.495, 3.69, 23.53], [-11.803, 4.777, 23.53], [-9.112, 5.864, 23.53], [-9.112, 3.146, 23.53]]}, "structure_relaxed_by_DFT": {"cell_angstrom": [[0.0, 5.435, 0.0], [-13.458, 0.0, 0.0], [0.0, 0.0, 29.03]], "elements": ["O", "O", "Na", "O", "Ta", "Ta", "O", "Na", "O", "O", "O", "O", "Na", "O", "Ta", "Ta", "O", "Na", "O", "O", "O", "O", "Na", "O", "Ta", "Ta", "O", "Na", "O", "O", "O", "O", "Na", "O", "Ta", "Ta", "O", "Na", "O", "O", "O", "O", "Na", "O", "Ta", "Ta", "O", "Na", "O", "O", "O", "O", "Na", "O", "Ta", "Ta", "O", "Na", "O", "O", "W", "W", "W", "W", "W", "W", "W", "W", "W", "W", "W", "W", "W", "W", "W", "W", "W", "W", "W", "W", "W", "W", "W", "W", "W", "W", "W", "W", "W", "W", "W", "W", "W", "W", "W", "W", "W", "W", "W", "W"], "positions_angstrom": [[-0.742, 2.778, 5.554], [-7.505, 2.394, 5.5], [-2.934, 2.764, 6.199], [-9.87, 4.863, 6.743], [-6.6, 2.755, 6.979], [-13.196, 2.761, 7.012], [-3.122, 0.544, 6.775], [-9.676, 2.643, 6.118], [-5.266, 4.085, 6.868], [-11.685, 1.618, 7.057], [-12.685, 4.512, 7.476], [-5.806, 1.216, 7.7], [-1.227, 0.015, 8.257], [-7.878, 3.179, 8.258], [-4.254, 5.406, 8.034], [-10.954, 5.404, 8.044], [-0.876, 2.278, 8.396], [-7.748, 0.028, 8.475], [-3.192, 3.898, 8.657], [-9.702, 1.158, 8.953], [-10.445, 3.878, 9.247], [-3.39, 1.219, 9.373], [-12.334, 2.703, 10.043], [-5.603, 4.974, 9.793], [-2.276, 2.718, 9.986], [-9.039, 2.717, 9.982], [-12.241, 0.422, 9.888], [-5.39, 2.648, 10.107], [-1.087, 4.294, 10.298], [-7.465, 1.576, 10.545], [-8.17, 4.313, 10.779], [-1.168, 1.538, 11.07], [-10.226, 5.389, 11.29], [-3.449, 3.139, 11.361], [-13.355, 0.011, 11.334], [-6.616, 5.422, 11.329], [-9.94, 2.279, 11.577], [-3.302, 5.477, 11.41], [-12.225, 3.95, 11.944], [-5.257, 1.194, 12.211], [-5.943, 3.888, 12.361], [-12.294, 1.27, 12.467], [-7.889, 2.779, 12.993], [-0.851, 5.049, 13.174], [-11.252, 2.728, 13.185], [-4.464, 2.779, 13.146], [-7.717, 0.468, 13.144], [-0.86, 2.704, 13.225], [-10.014, 4.236, 13.453], [-2.913, 1.744, 13.746], [-3.575, 4.518, 13.576], [-10.233, 1.469, 14.402], [-5.715, 5.342, 14.225], [-12.357, 3.118, 14.635], [-8.938, -0.004, 14.51], [-2.209, 0.08, 14.432], [-5.238, 2.782, 14.847], [-12.22, -0.059, 14.238], [-8.046, 3.754, 15.255], [-0.711, 1.422, 15.486], [-18.483, 6.078, 16.985], [-15.824, 7.144, 16.887], [-18.438, 3.371, 16.809], [-15.901, 4.42, 16.911], [-13.256, 5.525, 16.882], [-10.441, 6.666, 16.795], [-13.106, 8.301, 16.644], [-10.55, 3.999, 16.936], [-21.092, 5.089, 16.888], [-21.218, 7.764, 16.815], [-19.86, 6.946, 19.03], [-17.16, 8.024, 19.063], [-19.851, 4.197, 19.036], [-17.186, 5.3, 19.065], [-14.468, 6.384, 19.025], [-11.809, 7.459, 18.983], [-14.464, 3.646, 19.032], [-11.788, 4.753, 19.014], [-9.088, 5.868, 19.002], [-9.088, 3.131, 18.979], [-18.512, 6.122, 21.235], [-15.82, 7.209, 21.235], [-18.512, 3.405, 21.235], [-15.82, 4.492, 21.235], [-13.128, 5.579, 21.235], [-10.437, 6.666, 21.235], [-13.128, 8.296, 21.235], [-10.437, 3.948, 21.235], [-21.203, 5.035, 21.235], [-21.203, 7.753, 21.235], [-19.857, 6.937, 23.47], [-17.166, 8.024, 23.47], [-19.857, 4.22, 23.47], [-17.166, 5.307, 23.47], [-14.474, 6.394, 23.47], [-11.783, 7.481, 23.47], [-14.474, 3.676, 23.47], [-11.783, 4.764, 23.47], [-9.091, 5.85, 23.47], [-9.091, 3.133, 23.47]]}, "run_times": ["search of a film's placings with PET-MAD (100 atoms): 140 s on 16 vCPUs (AMD EPYC).", "r²SCAN+rVV10 relaxation of a slab, 5 runs (40 to 100 atoms): 27 to 458 s each on 16 vCPUs (AMD EPYC).", "r²SCAN+rVV10 levels of a slab (100 atoms): 70 s on 16 vCPUs (Intel Xeon)."]}